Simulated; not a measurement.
{"material": "amorphous B₇₃N₂₇ at 2.450 g/cm³", "nominal_atomic_percent": {"B": 73.0, "N": 27.0}, "how_its_cells_were_made": "Learned potentials (NEPs) cooled 6 melts of about 100 atoms (starting temperature 3600 to 3700 K) at 7.8 to 8.2 K/ps, at the stated density. Of several coolings of each, the amorphous one of lowest energy was annealed by the learned potential PET-MAD. The amorphous ones were 5 from NEP89. VASP, in r²SCAN+rVV10 without spin, then relaxed each glass's atoms at 0 K. Springs hindered gas molecules from forming while it was hot. The density is an input. So fast a quench leaves far more dangling bonds than a real film has, and the composition may really crystallise or unmix.", "remarks": ["Some of these results are doubtful; see the notes after them."], "cell": "Number 2 of 5. One cell's values scatter about the glass's.", "atoms_in_the_cell": {"B": 73, "N": 27}, "structure": {"method": "A learned potential's quench, last relaxed in r²SCAN+rVV10 by our DFT code.", "cubic_cell_side_angstrom": 9.249, "positions_angstrom": {"B": [[1.29, 5.07, 8.34], [5.71, 8.81, 5.33], [7.82, 0.06, 0.28], [6.99, 8.11, 8.53], [5.86, 3.64, 0.88], [1.44, 1.53, 6.6], [4.71, 3.65, 3.14], [2.47, 7.87, 4.83], [6.24, 8.03, 2.66], [1.32, 5.63, 5.88], [7.21, 1.68, 9.13], [6.14, 0.23, 8.88], [3.28, 1.62, 4.13], [4.34, 6.35, 7.19], [0.89, 0.63, 1.75], [7.84, 2.16, 3.63], [3.61, 2.37, 2.58], [8.02, 7.81, 2.74], [0.73, 7.42, 7.55], [4.05, 5.37, 2.15], [4.55, 7.78, 2.79], [1.63, 4.89, 1.56], [4.18, 8.14, 4.96], [1.77, 1.2, 4.82], [6.64, 5.45, 2.62], [8.0, 3.08, 1.96], [7.78, 7.71, 6.99], [5.29, 0.25, 2.53], [3.57, 4.76, 8.99], [2.74, 3.12, 1.37], [0.29, 9.08, 0.18], [0.0, 0.56, 6.73], [7.63, 6.04, 5.02], [8.31, 3.43, 4.88], [3.61, 0.55, 2.89], [4.94, 4.99, 4.86], [1.32, 2.82, 5.5], [9.12, 1.85, 2.54], [4.46, 1.41, 1.55], [1.97, 0.14, 2.98], [2.29, 1.28, 8.11], [4.74, 3.55, 8.92], [0.98, 1.47, 0.03], [1.1, 2.42, 1.38], [4.62, 0.35, 0.25], [9.03, 2.2, 6.06], [4.36, 2.47, 5.15], [6.44, 0.9, 4.14], [6.29, 8.95, 7.15], [4.7, 0.63, 4.31], [7.38, 5.35, 7.58], [3.22, 4.09, 6.58], [2.37, 4.71, 3.99], [7.02, 6.82, 0.36], [7.05, 8.45, 4.14], [6.19, 1.46, 7.65], [8.63, 9.09, 1.78], [3.87, 7.17, 0.38], [6.09, 3.3, 8.03], [3.8, 2.09, 9.24], [2.39, 8.94, 8.7], [4.69, 2.39, 7.64], [7.85, 1.44, 7.12], [2.18, 2.74, 8.94], [8.76, 1.12, 8.56], [0.17, 2.13, 4.3], [5.62, 7.31, 4.15], [6.62, 2.68, 4.74], [8.53, 5.11, 0.76], [4.88, 7.84, 6.51], [7.46, 2.95, 6.3], [0.36, 7.88, 4.97], [9.14, 4.88, 3.33]], "N": [[6.19, 5.88, 4.26], [7.06, 2.8, 0.9], [7.53, 5.59, 9.07], [2.35, 4.09, 8.09], [5.51, 4.55, 2.06], [3.62, 8.56, 0.03], [9.17, 8.27, 6.5], [1.52, 6.83, 5.05], [3.95, 2.77, 6.47], [7.5, 6.35, 6.54], [4.04, 6.84, 1.81], [4.23, 5.25, 6.25], [0.99, 5.99, 7.26], [8.62, 4.9, 4.69], [8.27, 7.47, 4.26], [5.34, 3.45, 4.51], [3.77, 4.94, 3.64], [1.15, 8.06, 8.75], [1.29, 4.89, 2.99], [0.68, 5.08, 0.46], [1.99, 4.25, 5.43], [3.88, 6.18, 8.57], [6.95, 6.88, 1.92], [1.46, 8.96, 4.38], [7.06, 3.98, 7.29], [3.04, 4.67, 1.22], [8.11, 4.69, 2.22]]}}, "density": {"method": "It's an input.", "g_per_cm3": 2.45}, "pressure": {"method": "The static pressure at that density, in r²SCAN+rVV10 by our DFT code.", "known_error": "It was within 1.5 GPa of VASP's in 19 films. It depends on the quench, and isn't a prediction of a deposited film's stress.", "gpa": -6.8}, "thermal_conductivity": {"method": "Calculated by the harmonic theory of Allen and Feldman, in r²SCAN+rVV10 without spin, by our plane-wave PAW DFT code. That relaxed the cell's atoms again at its volume, to 0.003 eV/Å, and found its force constants by perturbation theory, at 500 eV and the k-point (¼, ¼, ¼). They were interpolated to 4×4×4 wavevectors. The long-ranged forces of the Born charges are left out in this cell, and the levels there are smeared by 0.05 eV. A mode's diffusivity sums its couplings to the others by the heat flux, and we gave that sum's delta function a Gaussian's standard deviation of 2.2 meV, which is four spacings of the lower half of the modes. The modes have Bose–Einstein statistics, and the structure is frozen at every temperature. Anharmonicity, the long free paths of sound waves, any electrons' heat and a film's interfaces are left out.", "known_error": "It failed its check, and can read far too low. For 17 films of silicon nitride, silicon and carbon at room temperature, it gave a median 0.7 of the measured value, and 0.4 to 1.0 for eight in ten. It told them apart no better than one constant does. Hydrogenated silicon came out at a third of the measured value, and a bulk diamond-like carbon at under a tenth. Three carbon films read 0.8 to 1.5 at room temperature, and 0.4 to 0.9 at 100 K.", "cautions": ["Some of these results are doubtful; see the notes after them."], "at_300_k_w_per_m_k": 1.71, "along_x_y_and_z_at_300_k_w_per_m_k": [1.6, 1.67, 1.87], "by_temperature_w_per_m_k": {"100 K": 0.467, "150 K": 0.84, "200 K": 1.19, "250 K": 1.48, "300 K": 1.71, "400 K": 2.04, "500 K": 2.24, "600 K": 2.38}, "notes_on_the_results": {"cautions": ["In this cell, halving or doubling the Gaussian changes the value at 100 K by 28%.", "Its response to a field was very uneven, or off by over 10% by the program's estimate, so it was run again without the field."]}}, "notes_on_the_results": {"remarks": ["1 of the 6 melts ended with crystallites or stacked layers, and is left out."]}, "run_times": ["r²SCAN+rVV10 relaxation, perturbation theory with a field and Allen–Feldman sums in our DFT code (100 atoms): 398 s on 16 vCPUs (AMD EPYC).", "r²SCAN+rVV10 relaxation, perturbation theory and Allen–Feldman sums in our DFT code (100 atoms): 349 s on 16 vCPUs (AMD EPYC)."]}